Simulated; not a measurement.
{"formula": "PtGa", "space_group": "P2_13", "property": "electron–phonon coupling and superconductivity", "method": {"name": "Harmonic phonons and their coupling to the electrons by linear response in r²SCAN, without spin–orbit coupling, and then the isotropic Eliashberg equations, with an assumed μ* of 0.13, the conventional value (arXiv:cond-mat/9604124), which we take at the phonons' root mean square energy", "program": "dft", "known_error": "In our tests on 39 superconductors it gave 0.3 to 5.5 times the measured transition temperature, and typically 1.3 times, on 20 its λ was typically 1.5 times the value inferred from experiment, and a few metals that hardly superconduct, or don't, got transitions of up to 12 K."}, "notes": ["The mesh of phonons stands for a supercell 15 Å wide. The electrons' smearing of 0.4 eV, with which the phonons were calculated, can hide a weak charge-density wave. For the sums over the Fermi surface, the phonons and their coupling were interpolated onto a much denser mesh.", "Spin–orbit coupling is left out, which may matter with Pt.", "A transition temperature of zero means that none was found down to 0.1 K.", "The remaining notes are on the crystal's structure and ground state.", "A real form can lie above another if it is made at high pressure or temperature. DFT can also misrank two forms, as r²SCAN puts rutile above anatase, and hcp Co above bcc."], "caution": "Some of these results are doubtful; see the notes after them.", "structure": {"cell": {"a": 4.919}, "sites": [["Pt", "4a", 0.3511, 0.3511, 0.3511], ["Ga", "4a", 0.657, 0.657, 0.657]], "relaxed_in": "r²SCAN", "starting_structure": "a calculated one from the Materials Project"}, "values": {"electron_phonon_coupling_lambda": 0.25, "lambda_by_the_element_that_moves": {"Pt": 0.16, "Ga": 0.09}, "three_lowest_branches_share_of_lambda_percent": 23, "most_strongly_coupled_share_of_the_zone_that_gives_half_of_lambda_percent": 39, "superconducting_temperature_K": 0.0, "superconducting_temperature_at_other_mu_star_K": {"0.10": 0, "0.16": 0}, "superconducting_temperature_anisotropic_K": 0.0, "sommerfeld_coefficient_with_phonon_enhancement_mJ_per_K2_per_mol_of_formula_units": 1.2, "states_of_both_spins_at_fermi_level_per_eV_per_atom": 0.2, "plasma_energy_eV": 3.3, "root_mean_square_fermi_speed_1e6_m_per_s": 0.55, "coupling_weighted_logarithmic_mean_phonon_energy_meV": 12, "coupling_weighted_root_mean_square_phonon_energy_meV": 15, "lambda_times_mean_square_phonon_energy_meV2": 54, "phonon_energy_below_which_half_of_lambda_lies_meV": 11, "highest_phonon_energy_meV": 29}, "measured": ["Measured: superconducting temperature 1.74 K (B20)."], "ground_state": {"method": "r²SCAN", "program": "dft", "energy_above_hull_meV_per_atom": 32, "magnetic_order": "none"}, "notes_on_the_results": {"notes": ["With an eighth of the points on the mesh for the Fermi surface, λ comes out 2% lower. The full mesh's density of states is within 3% of the converged one. The phonons' own mesh wasn't refined. The phonons were calculated directly at none of the wavevectors that would double the primitive cell, so an instability there could be missed.", "The remaining notes are on the crystal's structure and ground state.", "The crystal lies 32 meV per atom above another structure of this formula, one from Alexandria in space group P6_3/mmc."]}, "run_times": {"this_property": ["r²SCAN single point, 2 runs (8 atoms): 6 s (5×5×5 k-mesh) and 13 s (686 k-points) on 4 vCPUs (AMD EPYC).", "r²SCAN relaxation (8 atoms, 432 k-points, 3 steps): 14 s on 4 vCPUs (AMD EPYC).", "r²SCAN DFPT electron–phonon coupling with its ground state, Boltzmann resistivity and Eliashberg equations (8 atoms, 6×6×6 k-mesh, 3×3×3 q-mesh, 18×18×18 fine k- and q-mesh): 7.1 min on 60 vCPUs (Intel Xeon).", "Together these used 7.2 vCPU-hours."]}}